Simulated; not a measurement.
{"defect": "Si in place of C (an antisite)", "place": "5.6 Å into the 4H-SiC from interface 1, 4H-SiC(1-100) under SiO₂", "stack": "SiO₂ on 4H-SiC(1-100)", "series": ["Si on the C site of 4H-SiC in a stack of SiO₂ on 4H-SiC(1-100), by its depth at interface 1, 4H-SiC(1-100) under SiO₂"], "model": "The clean cell has 265 atoms and is 12.3 × 10.1 Å in the plane. It repeats 13 Å of 4H-SiC and 12 Å of amorphous SiO₂, with no vacuum. In the plane the 4H-SiC has r²SCAN's lattice constant (a = 3.078 Å). The film is one small, fully bonded network of about 2.2 g/cm³, which stands in for the glass. Interface 1 has seven Si–O, four C–Si and three C–O bonds to the film. Interface 2 has seven Si–O, five C–Si and two C–O bonds to the film. The cell is one of 48 networks that were annealed by switching bonds under a model of springs, with four H atoms on chosen sorts of site. The learned potential PET-MAD relaxed the lowest, and r²SCAN chose among eight for a low energy, a clean gap, a small field in the channel and a usual density. The cell was aged until 47 anneals and pushes with PET-MAD proposed nothing that r²SCAN put 0.01 eV lower. r²SCAN then relaxed its atoms and its period. A real interface has many local structures, and this is only one.", "method": "Plane-wave PAW DFT in our DFT code, with waves that fade out about a cutoff of 510 eV and end at 561, the one k-point (¼, ¼, ¼) and 0.01 eV of Gaussian smearing. The meta-GGA r²SCAN and the screened hybrid HSE06 each relaxed all the atoms, at a fixed lattice. The learned potential PET-MAD, which knows no charge, relaxed 50 starts near this site and proposed 9 forms. Rough neutral single points, and then the relaxed states' orbitals, suggested which charges could be stable with the Fermi level between about -0.2 and 3.4 eV on HSE06's scale below. No charge past ±4 was tried, nor past ±2 in a cell that differs from the clean one only by an O atom or an added H. r²SCAN relaxed the likeliest forms, and some that were built by rule, with the charge +4, +3, +2, +1 or 0. In each charge that it held, it also relaxed any new form among the lowest two that another learned potential found from those forms and 32 or more distortions. That search had two rounds, whose starts and forms are counted together, repeats included. The second had more and other distortions, and handed up to twice as many forms to r²SCAN. HSE06 relaxed the lowest of them and further starts, with the charge +3, +2, +1 or 0. Each charge's lowest state was then solved again, in every functional, with a free spin and a search for lower electronic states. A charge counts only if it stays at the defect. Its periodic images are removed by this study's own solution of Komsa and Pasquarello's model, with a Gaussian charge and a fitted dipole between layers of calculated permittivity, lined up at the far atoms. As a check, HSE06 relaxed each state again in a cell of twice the area, without that search. A layer's band edges are calculated apart, in the same functional on a k-mesh, and lined up by the potential at its inner atoms. They are the bulk material's, and lack a thin layer's confinement, though a monolayer's are those of the lone sheet. A crystal's have r²SCAN's shift from spin–orbit coupling, which nothing else has, and a glass's lie in the tails of its bands. No energy has vibrations or temperature.", "known_errors": "Against 10 measured levels of dangling bonds at Si and SiC under SiO₂, HSE06 was 0.58 eV off on average (28% of the gap). That failed our check, as it did no better between like cases than predicting no change. On Si its +1/0 levels were on average 0.31 eV too low (28%), and its 0/−1 levels 0.13 eV too high (12%). On SiC those of a C adatom over a second-layer C, which may not be the measured centre, were 2.01 eV too high (62%). On the hollow site, which was tried afterwards, its +1/0 level was 0.43 eV too low (13%), and its 0/−1 level 0.92 eV too high (28%). Against 46 measured levels of main-group defects in bulk crystals, placed in the middle of such stacks' channels, HSE06 gave a value for 43, and was 0.13 eV off on average (7% of the gap). That missed our marks, but beat predicting no change between like cases. Against 24 measured levels of transition metals placed likewise, HSE06 was 0.18 eV off on average (13% of the gap). That passed our check. Against 9 measured levels in insulators, which are less surely assigned, HSE06 gave a value for 7, and was 0.54 eV off on average (8% of the insulator's calculated gap), mostly too low. That missed our marks, but beat predicting no change between like cases. Against 36 measured valence offsets at insulators, HSE06 was 0.73 eV off on average (36% of their size), mostly too low. That missed our marks, but beat predicting no change between like cases. HSE06's isotropic hyperfine couplings were a median of 22% from 9 measured ones. That missed our marks, but beat predicting no change between like cases. A 4×4 k-mesh moved r²SCAN's formation energies of seven defects by up to 0.03 eV (about 1%) in a stack on Si that is 12 Å wide, and a Si vacancy's by 0.18 eV (about 5%) in one of 11 Å. The search for forms had one round unless the method says two, and it can miss a lower one, above all in a glass. After one round, a harder search put some charge over 0.1 eV lower in r²SCAN in 18 of 70 random defects, by 0.55 eV on average (19% of those formation energies) and up to 1.3. After two, a third round did so in 8 of 50 others, by 0.47 eV on average (23% of those formation energies) and up to 1.0. A state with fewer than two unpaired electrons had our DFT code's light search for lower electronic states, and its standard one lowered none of 180 such states. In 139 defects, VASP's r²SCAN levels on the same structures differed by 0.02 eV on average (0.8% of the first layer's HSE06 gap).", "notes": ["At a level outside the gap of 4H-SiC, one of the two charges would in time give its carrier to those bands. It stays at the defect here, since this thin cell's gap is wider or its own atoms hold it."], "conventions": "Edges, levels and orbitals count from each functional's own valence edge of 4H-SiC, where that layer comes nearest to the defect. A formation energy has the Fermi level there, and exchanges atoms with Si and graphite. A solid element has its r²SCAN structure, a dense k-mesh, and no spin unless it's Cr, Mn, Fe, Co or Ni. Atoms keep their numbers in the clean stack. The near atoms' places count from the defect's centre, with z across the layers. Each is at its periodic image nearest that, so a bond may cross the cell's edge. An IAO charge is an atom's charge in our DFT code's intrinsic atomic orbitals. A distortion includes any shift of whole layers against each other, which so small a cell can exaggerate.", "the_site_in_the_clean_stack_in_HSE06": {"atoms": [{"atom": "C93", "bonds_angstrom": ["Si 1.859", "Si 1.871", "Si 1.873", "Si 1.895"], "bond_angles_degrees": [108.5, 108.7, 108.8, 110.0, 110.0, 110.8], "iao_charge": -1.07}]}, "band_edges_eV": {"HSE06": {"4H-SiC": {"valence": 0.0, "conduction": 3.13}, "amorphous SiO₂": {"valence": -2.16, "conduction": 5.32}}, "HISS": {"4H-SiC": {"valence": 0.0, "conduction": 3.67}, "amorphous SiO₂": {"valence": -2.49, "conduction": 6.05}}, "TASK": {"4H-SiC": {"valence": 0.0, "conduction": 2.96}, "amorphous SiO₂": {"valence": -1.97, "conduction": 6.53}}, "r²SCAN": {"4H-SiC": {"valence": 0.0, "conduction": 2.6}, "amorphous SiO₂": {"valence": -1.73, "conduction": 4.63}}, "G₀W₀ from HSE06, in the bulk crystal, on HSE06's scale, with no like correction to the defect's levels": {"known_error": "G₀W₀'s edges aren't shown to be better than the hybrids'. It has no vertex terms or vibrations, its gap of Si is 1.41 eV, or 26% over the 1.12 measured at room temperature, and a start from r²SCAN made seven crystals' gaps 6 to 15% narrower.", "4H-SiC": {"valence": -0.68, "conduction": 3.01}}}, "lowest held charges as the Fermi level rises through the gap of 4H-SiC": {"HSE06": ["+1", "0"], "HISS": ["+2", "+1", "0"], "TASK": ["+1", "0"], "r²SCAN": ["+1", "0"]}, "charge_transition_levels": [{"charges": "+2/+1", "eV": {"HSE06": -0.07, "HISS": 0.03, "TASK": -0.21, "r²SCAN": -0.14}, "against 4H-SiC": {"under the valence edge": ["HSE06", "TASK", "r²SCAN"], "in the gap": ["HISS"]}, "in_HSE06": {"both_charges_can_be_the_lowest": true, "mass_weighted_distortion_angstrom_root_u": 1.1, "from the edges of 4H-SiC, eV": {"over_valence": -0.07, "under_conduction": 3.21}, "from the edges of amorphous SiO₂, eV": {"over_valence": 2.09, "under_conduction": 5.39}, "at the fixed atoms of charge +2": {"vertical_level_eV": 0.23, "relaxation_energy_eV": 0.3}, "at the fixed atoms of charge +1": {"vertical_level_eV": -0.25, "relaxation_energy_eV": 0.18}, "eV in a cell of twice the area": -0.12}}, {"charges": "+1/0", "eV": {"HSE06": 0.42, "HISS": 0.61, "TASK": 0.14, "r²SCAN": 0.17}, "against 4H-SiC": {"in the gap": ["HSE06", "HISS", "TASK", "r²SCAN"]}, "in_HSE06": {"both_charges_can_be_the_lowest": true, "mass_weighted_distortion_angstrom_root_u": 1.2, "from the edges of 4H-SiC, eV": {"over_valence": 0.42, "under_conduction": 2.72}, "from the edges of amorphous SiO₂, eV": {"over_valence": 2.58, "under_conduction": 4.9}, "at the fixed atoms of charge +1": {"vertical_level_eV": 0.82, "relaxation_energy_eV": 0.4}, "at the fixed atoms of charge 0": {"vertical_level_eV": 0.1, "relaxation_energy_eV": 0.32}, "eV in a cell of twice the area": 0.41}}], "U = E(q+1) + E(q−1) − 2E(q), in eV, by q": {"+1": {"HSE06": 0.49, "HISS": 0.58, "TASK": 0.35, "r²SCAN": 0.31}}, "charge_states": [{"charge": "+2", "formation_energy_eV": {"HSE06": 4.2, "HISS": 4.06, "r²SCAN": 4.62}, "in_HSE06": {"net_spin_moment_mu_B": 2, "atoms": [{"atom": "Si266", "bonds_angstrom": {"Si91": 2.17, "Si106": 2.218, "Si81": 2.22, "Si74": 2.226}, "bond_angles_degrees": [106.3, 106.6, 108.6, 110.9, 112.0, 112.2], "iao_charge": 0.02}], "new_bonds_angstrom": {"Si74–Si266": 2.23, "Si81–Si266": 2.22, "Si91–Si266": 2.17, "Si106–Si266": 2.22}, "largest_move_of_a_host_atom_angstrom": {"within 5 Å": 0.35, "beyond": 0.05}, "hirshfeld_spins": {"Si266": 0.44, "Si106": 0.13, "Si74": 0.12, "Si81": 0.12}, "hyperfine_couplings_MHz": [{"atom": "Si266", "isotope": "Si-29", "isotropic": -2.2, "principal_values": [-29.1, -23.2, 45.7]}, {"atom": "C124", "isotope": "C-13", "isotropic": 11.7, "principal_values": [6.0, 7.2, 21.9]}, {"atom": "Si106", "isotope": "Si-29", "isotropic": 8.8, "principal_values": [-11.7, 19.0, 19.1]}, {"atom": "C127", "isotope": "C-13", "isotropic": 8.2, "principal_values": [2.4, 3.4, 18.7]}], "localised_orbitals": [{"eV": 0.07, "spin": "down", "filling": 0.0, "share_on_the_near_atoms": 0.7, "largest_shares": {"Si266": 0.21, "Si74": 0.09, "Si81": 0.07, "C90": 0.06}}, {"eV": 0.24, "spin": "down", "filling": 0.0, "share_on_the_near_atoms": 0.72, "largest_shares": {"Si266": 0.23, "Si106": 0.11, "C124": 0.07, "C127": 0.06}}], "included_correction_for_periodic_images_eV": 0.28, "near_atoms_angstrom": {"Si266": [0.0, -0.04, 0.01], "Si81": [1.8, 0.78, -1.0], "Si74": [-1.81, 0.77, -0.99], "Si106": [0.01, 0.78, 2.07], "Si91": [0.0, -2.21, 0.05], "C124": [-1.55, -0.03, 2.62], "C61": [-1.55, 0.0, -2.65], "C62": [1.54, 0.0, -2.66], "C127": [1.55, -0.01, 2.68], "C94": [3.12, 0.0, 0.04], "C90": [-3.13, 0.0, 0.05], "C76": [-1.56, 2.59, -0.84], "C83": [1.57, 2.59, -0.87], "C87": [1.58, -2.59, -0.86], "C80": [-1.58, -2.59, -0.86], "C112": [0.01, -2.61, 1.86], "C108": [0.02, 2.6, 1.9]}}, "change of HSE06's formation energy in a cell of twice the area, eV": 0.04, "higher_forms_without_the_electronic_search": {"HSE06": [{"eV_higher": 0.02, "net_spin_moment_mu_B": 0, "new_bonds_angstrom": {"Si74–Si266": 2.15, "Si81–Si266": 2.27, "Si91–Si266": 2.17, "Si106–Si266": 2.25}}], "r²SCAN": [{"eV_higher": 0.06, "net_spin_moment_mu_B": 0, "new_bonds_angstrom": {"Si74–Si266": 2.15, "Si81–Si266": 2.21, "Si91–Si266": 2.16, "Si106–Si266": 2.21}}, {"eV_higher": 0.1, "net_spin_moment_mu_B": 0, "new_bonds_angstrom": {"Si74–Si266": 2.15, "Si81–Si266": 2.21, "Si91–Si266": 2.16, "Si106–Si266": 2.21}}, {"eV_higher": 2.5, "net_spin_moment_mu_B": 0, "new_bonds_angstrom": {"Si41–Si74": 2.31, "Si45–Si74": 2.24, "Si59–Si74": 2.23, "C61–C76": 1.57, "C61–C90": 1.55, "C61–Si266": 1.89, "Si81–Si266": 2.23, "Si91–Si266": 2.23, "Si106–Si266": 2.31}, "broken_bonds_angstrom": {"Si41–C61": 3.26, "Si45–C61": 3.66, "Si59–C61": 3.62, "Si74–C76": 2.82, "Si74–C90": 2.82}}]}}, {"charge": "+1", "formation_energy_eV": {"HSE06": 4.13, "HISS": 4.09, "r²SCAN": 4.49}, "in_HSE06": {"net_spin_moment_mu_B": 1, "atoms": [{"atom": "Si266", "bonds_angstrom": {"Si74": 2.149, "Si91": 2.166, "Si81": 2.191, "Si106": 2.199}, "bond_angles_degrees": [103.4, 108.9, 109.7, 110.9, 111.2, 112.3], "iao_charge": -0.11}], "new_bonds_angstrom": {"Si74–Si266": 2.15, "Si81–Si266": 2.19, "Si91–Si266": 2.17, "Si106–Si266": 2.2}, "largest_move_of_a_host_atom_angstrom": {"within 5 Å": 0.32, "beyond": 0.07}, "hirshfeld_spins": {"Si266": 0.24, "Si106": 0.11, "Si81": 0.09, "C124": 0.08}, "hyperfine_couplings_MHz": [{"atom": "Si266", "isotope": "Si-29", "isotropic": -6.7, "principal_values": [-109.1, 42.9, 46.0]}, {"atom": "C124", "isotope": "C-13", "isotropic": 30.8, "principal_values": [19.9, 20.2, 52.3]}, {"atom": "Si106", "isotope": "Si-29", "isotropic": -7.4, "principal_values": [-49.5, 12.9, 14.3]}, {"atom": "C62", "isotope": "C-13", "isotropic": 22.8, "principal_values": [12.6, 12.7, 43.0]}], "localised_orbitals": [{"eV": 0.66, "spin": "down", "filling": 0.0, "share_on_the_near_atoms": 0.75, "largest_shares": {"Si266": 0.24, "Si106": 0.11, "Si81": 0.09, "C124": 0.08}}], "included_correction_for_periodic_images_eV": 0.07, "near_atoms_angstrom": {"Si266": [-0.03, -0.03, -0.01], "Si81": [1.79, 0.76, -0.94], "Si74": [-1.79, 0.74, -0.98], "Si106": [0.06, 0.77, 2.04], "Si91": [0.0, -2.19, 0.04], "C124": [-1.53, -0.03, 2.6], "C62": [1.53, 0.0, -2.64], "C61": [-1.59, 0.0, -2.68], "C127": [1.58, -0.01, 2.7], "C83": [1.57, 2.59, -0.87], "C94": [3.15, 0.0, 0.05], "C76": [-1.58, 2.59, -0.85], "C87": [1.58, -2.59, -0.86], "C80": [-1.58, -2.6, -0.86], "C90": [-3.17, 0.0, 0.03], "C112": [0.02, -2.61, 1.85], "C108": [0.03, 2.59, 1.89]}}, "change of HSE06's formation energy in a cell of twice the area, eV": -0.01}, {"charge": "0", "formation_energy_eV": {"HSE06": 4.55, "HISS": 4.71, "r²SCAN": 4.66}, "in_HSE06": {"net_spin_moment_mu_B": 0, "atoms": [{"atom": "Si266", "bonds_angstrom": {"Si106": 2.135, "Si81": 2.137, "Si74": 2.139, "Si91": 2.164}, "bond_angles_degrees": [108.4, 108.5, 108.7, 110.3, 110.4, 110.5], "iao_charge": -0.25}], "new_bonds_angstrom": {"Si74–Si266": 2.14, "Si81–Si266": 2.14, "Si91–Si266": 2.16, "Si106–Si266": 2.13}, "largest_move_of_a_host_atom_angstrom": {"within 5 Å": 0.27, "beyond": 0.08}, "localised_orbitals": [{"eV": 0.19, "spin": "both", "filling": 1.0, "share_on_the_near_atoms": 0.64, "largest_shares": {"Si266": 0.18, "Si74": 0.08, "C90": 0.05, "Si81": 0.05}}, {"eV": 0.25, "spin": "both", "filling": 1.0, "share_on_the_near_atoms": 0.67, "largest_shares": {"Si266": 0.2, "Si106": 0.08, "Si81": 0.05, "C124": 0.05}}], "included_correction_for_periodic_images_eV": 0.0, "near_atoms_angstrom": {"Si266": [0.0, 0.0, 0.0], "Si106": [0.01, 0.73, 2.01], "Si81": [1.75, 0.72, -0.99], "Si74": [-1.76, 0.72, -0.97], "Si91": [0.0, -2.16, 0.04], "C124": [-1.57, -0.03, 2.66], "C61": [-1.59, 0.0, -2.69], "C62": [1.57, 0.0, -2.7], "C127": [1.56, -0.01, 2.72], "C94": [3.14, 0.0, 0.03], "C76": [-1.58, 2.59, -0.85], "C83": [1.57, 2.58, -0.88], "C80": [-1.58, -2.59, -0.86], "C87": [1.58, -2.59, -0.86], "C90": [-3.16, 0.0, 0.04], "C112": [0.01, -2.61, 1.86], "C108": [0.02, 2.59, 1.91]}}, "change of HSE06's formation energy in a cell of twice the area, eV": -0.02}], "to_add_to_HSE06's_formation_energies_eV": {"with Si from 4H-SiC that is in equilibrium with the element C": 0.55, "with C from 4H-SiC that is in equilibrium with the element Si": -0.55}, "charges_tried_and_not_held": {"HSE06": {"+3": "a hole lay in the stack's own filled states, wholly or in part"}, "r²SCAN": {"+4": "a hole lay in the stack's own filled states, wholly or in part", "+3": "a hole lay in the stack's own filled states, wholly or in part"}}, "agreement_of_the_functionals": {"formation_energies_of_one_sign": "3 of 3"}, "run_times": ["r²SCAN relaxation in our DFT code, 23 runs (265 atoms): 40 to 827 s each on 16 vCPUs (AMD EPYC, Intel Xeon, Intel Xeon 6975P-C).", "search of the defect's forms with the learned potential PET-MAD, 2 runs (265 atoms): 247 to 404 s each on 16 vCPUs (AMD EPYC).", "r²SCAN single point with a search for lower states in our DFT code, 5 runs (265 atoms): 95 to 609 s each on 16 vCPUs (AMD EPYC, Intel Xeon).", "r²SCAN rough single points on the proposed forms in our DFT code, 2 runs (265 atoms): 35 to 81 s each on 16 vCPUs (Intel Xeon).", "relaxations with a learned potential, and not DFT, 6 runs (265 atoms): 5 to 11 s each on one shared H100.", "HSE06 relaxation in our DFT code, 6 runs (265 atoms): 244 to 1,425 s each on 16 vCPUs (AMD EPYC, AMD EPYC 9755, Intel Xeon).", "HSE06 single point with a search for lower states in our DFT code (265 atoms): 29 s on one H200.", "HSE06 single point with a search for lower states in our DFT code, 5 runs (265 atoms): 572 to 2,294 s each on 32 vCPUs (AMD EPYC, Intel Xeon).", "HISS single point with a search for lower states in our DFT code, 2 runs (265 atoms): 60 to 174 s each on one H100.", "HISS single point with a search for lower states in our DFT code, 2 runs (265 atoms): 594 to 672 s each on 32 vCPUs (AMD EPYC).", "TASK single point with a search for lower states in our DFT code, 4 runs (265 atoms): 78 to 286 s each on 16 vCPUs (AMD EPYC, Intel Xeon).", "HSE06 single point with a search for lower states in our DFT code, 2 runs (265 atoms): 28 to 120 s each on one H100.", "HSE06 relaxation in our DFT code, 4 runs (530 atoms): 26 to 62 s each on one H100."]}